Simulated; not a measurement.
{"step": "AlH3* → AlH2* + H*", "face": "Ru(0001)", "about": "Part of a network of reactions for the thermal atomic layer deposition of Ru on itself. The slab was cut from the crystal at rev-vdW-DF2's lattice (a = 2.711, c = 4.276 Å), and is 6.4 Å thick, with its lowest 50% of atoms held. In rev-vdW-DF2's tests of this slab with Cl, CO and an adatom, a finer k-mesh than the energies' moved an energy of adsorption by up to 0.01 eV (0.5%), a wider cell (where the site was the same) by 0.01 eV (0.6%), and more held layers by 0.07 eV (3.3%), where the percentages are of those energies' mean size.", "method": "Plane-wave PAW DFT in our DFT code. rev-vdW-DF2 made the structures and vibrations, from starts that learned potentials proposed, and r²SCAN+rVV10, optB88-vdW and RPBE are single points on those structures. optB88-vdW is close kin to rev-vdW-DF2, so their agreement shows little, and RPBE has no dispersion, so it binds large fragments too weakly. A star marks what is adsorbed. Each fragment is alone in its cell on a clean face, where a film that grows is crowded and rough. Energies are electronic, with no zero-point energy unless they say so. The slab is Ru64, with its lowest 32 atoms held, in a cell of 1.02 nm² by 22.5 Å, with a dipole correction. Its k-mesh is 2×2 shifted for structures and 3×3 shifted for energies, which are extrapolated from a Gaussian smearing of 0.2 eV. Each energy had a search for lower electronic states. rev-vdW-DF2's also tested for a magnet, and the other methods have spin only where it found one. Wavenumbers are with the slab held still, so by the reduced mass the stretch of a bond to one of its atoms is too low, by up to about half where that atom is much the lighter. Reactants and products are each at their lowest found, and apart, from runs that aren't among those timed here. Free molecules and solids were relaxed in rev-vdW-DF2 too, in cells and meshes of their own, and each method has one cutoff for them and the slab. Atoms count as bonded within 1.22 times the sum of their covalent radii plus 0.1 Å, and hollows of different stacking aren't told apart.", "search": "The learned potential PET-MAD began 18 scans and 40 guesses with the bonds half made, and refined the lowest, which it also tried at 24 other places. Another learned potential climbed from 32 copies of the lowest tops. DFT tried 3 of the lowest paths, and a lower one may exist. Moves between sites and conformers are taken to be faster than the step. One calculator jumped between all these structures, which is the likely cause of any warning on its trajectory's energy.", "known_errors": ["Against 15 barriers of small molecules on Ru, Rh, Ir and NiAl, derived from measurements (three are those of functionals that match molecular beams, one of them RPBE), the mean absolute error was 0.41 eV (46% of the mean size) in rev-vdW-DF2, 0.50 (55%) in r²SCAN+rVV10, 0.35 (39%) in optB88-vdW and 0.16 (18%) in RPBE. On average rev-vdW-DF2 put the 7 from the gas 0.56 eV (77%) too low, the 5 splittings on the surface 0.29 eV (31%) too low and the 3 recombinations 0.28 eV (22%) too high. In rev-vdW-DF2, 29 differences between them of over 0.2 eV (0.87 on average) were 58% off, and 86% had the right sign. So rev-vdW-DF2 missed our pass mark (0.2 eV and 25%, with differences under 50% off and 85% right in sign). RPBE met it. Trends between faces are barely tested. No measured case had a halogen, a precursor or a large ligand, or was on Mo or a silicide.", "In all 26 whole reactions that were checked against tabulated enthalpies (of metal halides, carbonyls and RuO₄), all four methods put the way from the gaseous precursor to the film too far uphill, by a mean 1.6 to 1.9 eV a molecule (47% to 57% of the mean size). Their spread doesn't show this error, and how it's shared among the steps is unknown.", "A random 162 steps were searched again on PET-MAD alone, about three times as hard and from another seed. In rev-vdW-DF2 its top was over 0.1 eV lower (about 14% of a typical barrier) in 24, and that much higher in 11. Only 10 of the lower ones were converged saddles that lead to the products, and those were at most 0.5 eV lower.", "As a test of the program alone, VASP made r²SCAN+rVV10 single points on the same structures for 1099 steps of smaller fragments without spin. Its barriers differed from our DFT code's by a mean 0.004 eV (0.6% of their mean size), and by at most 0.03."], "outcome": "The top is a saddle that was converged on DFT's forces, with a negative curvature along its mode. DFT relaxations from its two sides gave the structures before and after it. Those could stop at 0.05 eV/Å, so either may be a shelf and no true minimum.", "top_above_the_reactants_eV": {"rev-vdW-DF2": 0.08, "r²SCAN+rVV10": 0.09, "optB88-vdW": 0.1, "RPBE": 0.09, "range": "0.02 eV, of values near zero (0.02 eV without RPBE)"}, "top_above_the_free_molecule_eV": {"rev-vdW-DF2": -3.62, "r²SCAN+rVV10": -4.07, "optB88-vdW": -3.44, "RPBE": -3.0, "range": "1.07 eV, 30% of their mean size (0.63 eV without RPBE)", "signs": "agree"}, "reaction_energy_eV": {"rev-vdW-DF2": -0.03, "r²SCAN+rVV10": -0.01, "optB88-vdW": 0.0, "RPBE": 0.0, "range": "0.03 eV, of values near zero (0.03 eV without RPBE)", "signs": "too near zero to tell"}, "rates": {"about": "By transition-state theory, at kT/h over the highest in free energy of the top and the two sides, with no tunnelling, diffusion or count of equivalent paths. Where two fragments meet, a constant is per site, and is to be multiplied by both coverages. The adsorbate's atoms vibrate harmonically on a rigid slab, with imaginary modes and those under 50 cm⁻¹ raised to that, which understates the entropy of what is loosely bound.", "°C": [200, 300, 400], "forward": {"rev-vdW-DF2_zero_point_change_to_the_top_eV": -0.07, "rev-vdW-DF2_prefactor_over_the_top_at_300_°C_per_s": "2.5e+13", "log10_rate_constant_per_s": {"rev-vdW-DF2": [13.0, 13.1, 13.1], "r²SCAN+rVV10": [13.0, 13.1, 13.1], "optB88-vdW": [13.0, 13.1, 13.1], "RPBE": [13.0, 13.1, 13.1], "range": [0.0, 0.0, 0.0], "range_without_RPBE": [0.0, 0.0, 0.0]}}, "backward": {"rev-vdW-DF2_zero_point_change_to_the_top_eV": -0.04, "rev-vdW-DF2_prefactor_over_the_top_at_300_°C_per_s": "2.2e+13", "log10_rate_constant_per_s": {"rev-vdW-DF2": [12.4, 12.6, 12.7], "r²SCAN+rVV10": [12.6, 12.8, 12.9], "optB88-vdW": [12.7, 12.8, 12.9], "RPBE": [12.7, 12.8, 12.9], "range": [0.3, 0.2, 0.2], "range_without_RPBE": [0.3, 0.2, 0.2]}}, "from_the_gas": {"about": "Of an ideal gas that is trapped at every collision, and then either leaves or takes this step, on 15 sites a nm².", "collisions_per_site_and_s_at_10_Pa": [15000.0, 13000.0, 12000.0], "log10_chance_per_collision": {"rev-vdW-DF2": [0.0, 0.0, 0.0], "r²SCAN+rVV10": [0.0, 0.0, 0.0], "optB88-vdW": [0.0, 0.0, 0.0], "RPBE": [0.0, 0.0, 0.0], "range": [0.0, 0.0, 0.0], "range_without_RPBE": [0.0, 0.0, 0.0]}}}, "in_rev-vdW-DF2": {"apart": {"AlH3*": "Al to 3 Ru; H to 1 Ru (×2)", "AlH2*": "Al to 3 Ru; H to 1 Ru", "H*": "H to 3 Ru"}, "along_the_path": {"before": {"eV_against_the_top_on_the_structures_mesh": -0.08, "parting_Al1–H2_Å": 1.91, "bonded": "Al to 3 Ru; H to 1 Ru (×2)"}, "top": {"eV_against_the_top_on_the_structures_mesh": 0.0, "parting_Al1–H2_Å": 2.51, "bonded": "Al to 3 Ru; H to 1 Ru (×2)"}, "after": {"eV_against_the_top_on_the_structures_mesh": -0.12, "parting_Al1–H2_Å": 3.25, "bonded": "Al to 3 Ru; H to 3 Ru; H to 1 Ru"}}, "at_the_top": {"bonds_to_the_slab_Å": {"Al1–Ru(s)": [2.51, 2.53, 2.6], "H2–Ru(s)": [1.68], "H4–Ru(s)": [1.68]}, "own_bonds_Å": {"Al1–H3": 1.58, "Al1–H4": 1.93}, "bader_charge_e": 0.63, "bader_charges_e": {"Al1": 1.9, "H2": -0.21, "H3": -0.68, "H4": -0.38}, "work_function_eV": {"clean": 5.3, "with_it": 5.29}, "d_band_centre_of_the_bonded_atoms_when_clean_eV": -1.46, "largest_move_of_a_slab_atom_Å": 0.09, "wavenumbers_cm-1": "443i 116 140 161 316 355 421 473 753 1700 1705 1888", "structure_Å": "Al1 0.00 0.00 2.00; H2 0.17 2.45 1.47; H3 -0.10 0.04 3.58; H4 1.65 -0.95 1.71; Ru(s) 1.36 -0.87 0.05; Ru(s) -0.04 1.58 0.04; Ru(s) -1.44 -0.87 0.02"}}, "notes": ["No barrier was sought between the gas and its adsorbed state."], "run_times": ["a search for a fragment's poses with the learned potential PET-MAD (68 atoms): 165 s on 16 vCPUs (Intel Xeon).", "a search for a step's saddles with the learned potential PET-MAD (68 atoms): 277 s on 16 vCPUs (Intel Xeon).", "rev-vdW-DF2 search for a saddle and its ends in our DFT code, with the learned potential PET-MAD choosing the steps (68 atoms): 1,040 s on 16 vCPUs (Intel Xeon).", "rev-vdW-DF2 relaxation of a slab in our DFT code (64 atoms): 29 s on 16 vCPUs (AMD EPYC).", "rev-vdW-DF2 single point on a slab in our DFT code, with a search for lower electronic states, 3 runs (64 to 68 atoms): 16 to 310 s each on 16 vCPUs (AMD EPYC, Intel Xeon).", "r²SCAN+rVV10 single point on a slab in our DFT code, with a search for lower electronic states, 2 runs (64 to 68 atoms): 126 to 130 s each on 16 vCPUs (AMD EPYC).", "optB88-vdW single point on a slab in our DFT code, with a search for lower electronic states, 2 runs (64 to 68 atoms): 32 to 45 s each on 16 vCPUs (AMD EPYC).", "RPBE single point on a slab in our DFT code, with a search for lower electronic states, 2 runs (64 to 68 atoms): 24 to 30 s each on 16 vCPUs (AMD EPYC).", "searches for saddles and their ends with a learned potential, and not DFT (68 atoms): 16 s on one shared H100.", "rev-vdW-DF2 force constants of an adsorbate by finite differences in our DFT code (68 atoms): 241 s on 16 vCPUs (AMD EPYC)."]}